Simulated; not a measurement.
{"formula": "C14H16F5N3O", "space_group": "P-1", "property": "Bader charges", "method": {"name": "r²SCAN+rVV10, with Bader's analysis of the density", "program": "our DFT code", "known_error": "In our tests on over 100 crystals, our DFT code's and VASP's mean charges of an element differed by 0.01 e in the median, and by about 0.3 e at most, in perchlorates, where our DFT code's match a calculation with all the electrons."}, "notes": ["Sites are numbered by element in the order of the structure's list, and are given only where an element's atoms differ by 0.05 e or more.", "A Bader charge is not an oxidation state: in a salt it's usually smaller, and in an alloy it also counts how the atoms share the space.", "Our own script averages the atoms' charges, and gives any maximum of the density on a bond between two like atoms of a non-metal or metalloid to those atoms.", "The remaining notes are on the crystal's structure and ground state.", "In a crystal of molecules, the gap in r²SCAN+rVV10 was typically 35 to 45% narrower than by G₀W₀ in our tests."], "structure": {"cell": {"a": 8.099, "b": 8.454, "c": 11.977, "alpha": 98.3, "beta": 111.04, "gamma": 101.54}, "sites": [["C", "2i", 0.0121, 0.3336, 0.2534], ["C", "2i", 0.0376, 0.7234, 0.6574], ["C", "2i", 0.0733, 0.347, 0.4659], ["C", "2i", 0.1171, 0.9734, 0.1418], ["C", "2i", 0.1709, 0.4593, 0.2831], ["C", "2i", 0.2183, 0.008, 0.3715], ["C", "2i", 0.2312, 0.4751, 0.4986], ["C", "2i", 0.2244, 0.5128, 0.1849], ["C", "2i", 0.2399, 0.9316, 0.2566], ["C", "2i", 0.2498, 0.4036, 0.0074], ["C", "2i", 0.2843, 0.3162, 0.817], ["C", "2i", 0.2776, 0.5296, 0.4073], ["C", "2i", 0.4403, 0.9839, 0.2749], ["C", "2i", 0.4541, 0.2298, 0.0038], ["H", "2i", -0.0246, 0.9488, 0.1345], ["H", "2i", 0.0753, 0.9706, 0.3607], ["H", "2i", 0.1176, 0.8976, 0.0602], ["H", "2i", 0.1619, 0.4735, 0.956], ["H", "2i", 0.1664, 0.1041, 0.1431], ["H", "2i", 0.1848, 0.386, 0.7841], ["H", "2i", 0.2235, 0.1872, 0.7637], ["H", "2i", 0.264, 0.143, 0.3898], ["H", "2i", 0.3021, 0.9682, 0.4505], ["H", "2i", 0.3829, 0.0967, 0.9754], ["H", "2i", 0.4085, 0.3667, 0.8029], ["H", "2i", 0.4317, 0.7499, 0.0254], ["H", "2i", 0.4578, 0.9424, 0.1905], ["H", "2i", 0.4894, 0.1192, 0.3026], ["H", "2i", 0.5039, 0.27, 0.1034], ["H", "2i", 0.4757, 0.067, 0.6533], ["O", "2i", 0.179, 0.754, 0.2473], ["N", "2i", 0.2353, 0.6617, 0.168], ["N", "2i", 0.2733, 0.3977, 0.12], ["N", "2i", 0.3293, 0.3238, 0.9465], ["F", "2i", 0.0293, 0.2899, 0.5523], ["F", "2i", 0.0992, 0.7356, 0.8646], ["F", "2i", 0.1874, 0.8485, 0.6889], ["F", "2i", 0.3371, 0.5438, 0.6173], ["F", "2i", 0.4315, 0.6519, 0.4424]], "relaxed_in": "r²SCAN+rVV10", "starting_structure": "a measured one from the Crystallography Open Database"}, "values": {"mean_charges_e": {"C": 0.49, "H": 0.04, "O": -0.74, "N": -1.1, "F": -0.67}, "charges_of_unlike_sites_e": {"C1": 0.59, "C2": 0.64, "C3": 0.63, "C4": -0.03, "C5": 0.11, "C6": -0.01, "C7": 0.64, "C8": 1.21, "C9": 0.49, "C10": 1.26, "C11": 0.35, "C12": 0.62, "C13": -0.01, "C14": 0.32, "H1": 0.0, "H2": 0.01, "H3": 0.03, "H4": 0.1, "H5": 0.05, "H6": 0.06, "H7": 0.03, "H8": 0.02, "H9": 0.02, "H10": 0.03, "H11": 0.06, "H12": 0.06, "H13": 0.02, "H14": 0.02, "H15": 0.08, "H16": 0.01, "N1": -0.66, "N2": -1.33, "N3": -1.3}, "mean_basin_volumes_Å3": {"C": 8.2, "H": 6.8, "O": 12.0, "N": 13.7, "F": 15.8}}, "ground_state": {"method": "r²SCAN+rVV10", "program": "our DFT code", "energy_above_hull_meV_per_atom": 389, "magnetic_order": "none"}, "notes_on_the_results": {"notes": ["The basins leave out 2% of the cell, where the density is under 0.001 electrons per bohr³.", "The remaining notes are on the crystal's structure and ground state.", "Its volume ends 7% smaller than in the measured structure from which it began. The calculation leaves out thermal and zero-point expansion."]}, "run_times": {"this_property": ["Our DFT code, r²SCAN+rVV10 single point with Bader charges (78 atoms, 60 k-points): 62 s on 16 vCPUs (Intel Xeon)."]}}